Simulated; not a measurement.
{"step": "CH2C* → CHC* + H*", "face": "tetragonal MoSi₂(112)", "about": "Part of a network of reactions for the thermal atomic layer deposition of MoSi2 on itself. The slab was cut from the crystal at rev-vdW-DF2's lattice (a = 3.215, c = 7.867 Å), and is 8.3 Å thick, with its lowest 57% of atoms held and Si outermost. In rev-vdW-DF2 it had the lowest surface energy of 19 endings of 9 low-index faces that aren't polar, each in its smallest cell, at chemical potentials midway between those of the film's equilibria with its two neighbouring solids. In rev-vdW-DF2's tests of this slab with Cl, CO and an adatom, a finer k-mesh than the energies' moved an energy of adsorption by up to 0.02 eV (1.8%), a wider cell (where the site was the same) by 0.03 eV (2.3%), and more held layers by 0.09 eV (7.4%), where the percentages are of those energies' mean size. Its outer atoms shift off their symmetric places, in patterns that lie within 0.02 eV a cell of one another. The film is taken to be this form of the crystal, though it may grow in another, or be amorphous.", "method": "Plane-wave PAW DFT in our DFT code. rev-vdW-DF2 made the structures and vibrations, from starts that learned potentials proposed, and r²SCAN+rVV10, optB88-vdW and RPBE are single points on those structures. optB88-vdW is close kin to rev-vdW-DF2, so their agreement shows little, and RPBE has no dispersion, so it binds large fragments too weakly. A star marks what is adsorbed. Each fragment is alone in its cell on a clean face, where a film that grows is crowded and rough. Energies are electronic, with no zero-point energy unless they say so. The slab is Mo24Si60, with its lowest 48 atoms held, in a cell of 1.24 nm² by 22.5 Å, with a dipole correction. Its k-mesh is 2×2 shifted for structures and 3×3 for energies, which are extrapolated from a Gaussian smearing of 0.2 eV. Each energy had a search for lower electronic states. rev-vdW-DF2's also tested for a magnet, and the other methods have spin only where it found one. Wavenumbers are with the slab held still, so by the reduced mass the stretch of a bond to one of its atoms is too low, by up to about half where that atom is much the lighter. Reactants and products are each at their lowest found, and apart, from runs that aren't among those timed here. Atoms count as bonded within 1.22 times the sum of their covalent radii plus 0.1 Å, and hollows of different stacking aren't told apart.", "search": "The learned potential PET-MAD began 18 scans and 40 guesses with the bonds half made, and refined the lowest, which it also tried at 24 other places. Another learned potential climbed from 32 copies of the lowest tops. DFT tried 2 of the lowest paths, and a lower one may exist. Moves between sites and conformers are taken to be faster than the step. One calculator jumped between all these structures, which is the likely cause of any warning on its trajectory's energy.", "known_errors": ["Against 15 barriers of small molecules on Ru, Rh, Ir and NiAl, derived from measurements (three are those of functionals that match molecular beams, one of them RPBE), the mean absolute error was 0.41 eV (46% of the mean size) in rev-vdW-DF2, 0.50 (55%) in r²SCAN+rVV10, 0.35 (39%) in optB88-vdW and 0.16 (18%) in RPBE. On average rev-vdW-DF2 put the 7 from the gas 0.56 eV (77%) too low, the 5 splittings on the surface 0.29 eV (31%) too low and the 3 recombinations 0.28 eV (22%) too high. In rev-vdW-DF2, 29 differences between them of over 0.2 eV (0.87 on average) were 58% off, and 86% had the right sign. So rev-vdW-DF2 missed our pass mark (0.2 eV and 25%, with differences under 50% off and 85% right in sign). RPBE met it. Trends between faces are barely tested. No measured case had a halogen, a precursor or a large ligand, or was on Mo or a silicide.", "A random 162 steps were searched again on PET-MAD alone, about three times as hard and from another seed. In rev-vdW-DF2 its top was over 0.1 eV lower (about 14% of a typical barrier) in 24, and that much higher in 11. Only 10 of the lower ones were converged saddles that lead to the products, and those were at most 0.5 eV lower.", "As a test of the program alone, VASP made r²SCAN+rVV10 single points on the same structures for 1099 steps of smaller fragments without spin. Its barriers differed from our DFT code's by a mean 0.004 eV (0.6% of their mean size), and by at most 0.03."], "outcome": "The top is a saddle that was converged on DFT's forces, with a negative curvature along its mode. DFT relaxations from its two sides gave the structures before and after it. Those could stop at 0.05 eV/Å, so either may be a shelf and no true minimum.", "top_above_the_reactants_eV": {"rev-vdW-DF2": 1.5, "r²SCAN+rVV10": 1.57, "optB88-vdW": 1.52, "RPBE": 1.5, "range": "0.07 eV, 5% of their mean size (0.07 eV without RPBE)"}, "reaction_energy_eV": {"rev-vdW-DF2": -0.09, "r²SCAN+rVV10": -0.16, "optB88-vdW": -0.11, "RPBE": -0.11, "range": "0.07 eV, 60% of their mean size (0.07 eV without RPBE)", "signs": "agree"}, "rates": {"about": "By transition-state theory, at kT/h over the highest in free energy of the top and the two sides, with no tunnelling, diffusion or count of equivalent paths. Where two fragments meet, a constant is per site, and is to be multiplied by both coverages. The adsorbate's atoms vibrate harmonically on a rigid slab, with imaginary modes and those under 50 cm⁻¹ raised to that, which understates the entropy of what is loosely bound.", "°C": [200, 300, 400], "forward": {"rev-vdW-DF2_zero_point_change_to_the_top_eV": -0.17, "rev-vdW-DF2_prefactor_over_the_top_at_300_°C_per_s": "8.3e+12", "log10_rate_constant_per_s": {"rev-vdW-DF2": [-1.2, 1.3, 3.1], "r²SCAN+rVV10": [-2.1, 0.6, 2.5], "optB88-vdW": [-1.5, 1.1, 2.9], "RPBE": [-1.3, 1.3, 3.1], "range": [0.9, 0.7, 0.6], "range_without_RPBE": [0.9, 0.7, 0.6]}}, "backward": {"rev-vdW-DF2_zero_point_change_to_the_top_eV": -0.06, "rev-vdW-DF2_prefactor_over_the_top_at_300_°C_per_s": "1.3e+13", "log10_rate_constant_per_s": {"rev-vdW-DF2": [-3.2, -0.3, 1.8], "r²SCAN+rVV10": [-4.8, -1.6, 0.6], "optB88-vdW": [-3.7, -0.7, 1.4], "RPBE": [-3.5, -0.5, 1.5], "range": [1.6, 1.3, 1.2], "range_without_RPBE": [1.6, 1.3, 1.2]}}}, "in_rev-vdW-DF2": {"apart": {"CH2C*": "C to 1 Mo and 2 Si; C to 1 Mo", "CHC*": "C to 1 Mo and 2 Si; C to 1 Mo and 1 Si", "H*": "H to 1 Si"}, "along_the_path": {"before": {"eV_against_the_top_on_the_structures_mesh": -1.51, "parting_C2–H3_Å": 1.1, "bonded": "C to 1 Mo and 2 Si; C to 1 Mo"}, "top": {"eV_against_the_top_on_the_structures_mesh": 0.0, "parting_C2–H3_Å": 1.77, "bonded": "C to 1 Mo and 2 Si; C to 1 Mo and 1 Si; H to 1 Si"}, "after": {"eV_against_the_top_on_the_structures_mesh": -1.02, "parting_C2–H3_Å": 2.57, "bonded": "C to 1 Mo and 2 Si; C to 1 Mo and 1 Si; H to 1 Si"}}, "at_the_top": {"bonds_to_the_slab_Å": {"C1–Si(s)": [1.87, 1.95], "C1–Mo(s)": [2.29], "C2–Mo(s)": [2.16], "C2–Si(s)": [2.25], "H3–Si(s)": [1.58]}, "own_bonds_Å": {"C1–C2": 1.4, "C2–H4": 1.09}, "bader_charge_e": -2.12, "bader_charges_e": {"C1": -1.4, "C2": -0.37, "H3": -0.45, "H4": 0.09}, "work_function_eV": {"clean": 4.58, "with_it": 4.39}, "d_band_centre_of_the_bonded_atoms_when_clean_eV": -0.28, "largest_move_of_a_slab_atom_Å": 0.46, "wavenumbers_cm-1": "753i 312 343 439 487 533 585 866 1047 1195 1720 3073", "structure_Å": "C1 0.00 0.00 0.70; C2 -1.35 -0.20 1.00; H3 -2.00 -1.75 1.54; H4 -1.94 0.23 1.82; Mo(s) -1.35 0.04 -1.14; Si(s) 1.25 -0.90 -0.35; Si(s) 0.21 1.86 0.14; Si(s) -2.50 -1.88 0.05"}}, "doubts": ["Some of these results are doubtful; see the notes after them."], "notes_on_the_results": {"doubts": ["CH2C* moves distant atoms of the slab by up to 0.45 Å, so its energy may include a change of the face itself."]}, "run_times": ["a search for a fragment's poses with the learned potential PET-MAD (88 atoms): 212 s on 16 vCPUs (AMD EPYC).", "a search for a step's saddles with the learned potential PET-MAD (88 atoms): 959 s on 16 vCPUs (AMD EPYC).", "rev-vdW-DF2 search for a saddle and its ends in our DFT code, with the learned potential PET-MAD choosing the steps (88 atoms): 694 s on 16 vCPUs (AMD EPYC).", "rev-vdW-DF2 relaxation of a slab in our DFT code (84 atoms): 23 s on 16 vCPUs (AMD EPYC).", "rev-vdW-DF2 single point on a slab in our DFT code, with a search for lower electronic states, 3 runs (84 to 88 atoms): 14 to 250 s each on 16 vCPUs (AMD EPYC).", "r²SCAN+rVV10 single point on a slab in our DFT code, with a search for lower electronic states, 2 runs (84 to 88 atoms): 67 to 127 s each on 16 vCPUs (AMD EPYC).", "optB88-vdW single point on a slab in our DFT code, with a search for lower electronic states, 2 runs (84 to 88 atoms): 36 to 52 s each on 16 vCPUs (AMD EPYC).", "RPBE single point on a slab in our DFT code, with a search for lower electronic states, 2 runs (84 to 88 atoms): 15 to 35 s each on 16 vCPUs (AMD EPYC).", "searches for saddles and their ends with a learned potential, and not DFT (88 atoms): 33 s on one shared H100.", "rev-vdW-DF2 force constants of an adsorbate by finite differences in our DFT code (88 atoms): 383 s on 16 vCPUs (AMD EPYC)."]}